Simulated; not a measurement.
{"formula": "Nb3Se5Cl7", "space_group": "P2_1/m", "property": "relaxed structure and ground state", "method": {"name": "r²SCAN+D3", "program": "dft", "in_general": "The crystal is relaxed with density functional theory in a plane-wave PAW code, using r²SCAN+D3, with spin. That is r²SCAN, a meta-GGA functional, with the D3(BJ) correction for dispersion forces. DFT starts from a learned potential's guess (PET-MAD or PET-OMat) where that lies near the starting structure, and from the starting structure too where the guess goes far. A few collinear magnetic orders are tried wherever a moment survives, and the relaxation keeps the starting symmetry unless such an order lowers it. All this is at 0 K, for perfectly ordered crystals, without zero-point energy, spin–orbit coupling or a Hubbard U. D3 adds an attraction between pairs of atoms, whose strength goes by their elements and their numbers of neighbours. It is used with Becke–Johnson damping and without its three-body term. D4 has one, but its pair terms differ too, since they depend on charges and have other fitted numbers. In the binding between layers, chains or molecules, that difference outweighed the triples in about half of 38 crystals that we compared. For some elements the pairs' strength can change abruptly with the number of neighbours, which put steps of up to 75 meV per atom in the energies of their measured crystals as we scaled the cells. Such steps turned up with Cr, Mn, Fe, Co, Ni, Ge, Mo, Tc, Ru, Pd, In, Sn, W, Re, Tl and Pb, though seldom with some of them."}, "structure": {"cell": {"a": 7.631, "b": 12.663, "c": 8.104, "beta": 106.83}, "sites": [["Nb", "2e", 0.0958, 0.25, 0.0188], ["Nb", "4f", 0.4768, 0.1096, 0.4405], ["Se", "2e", 0.0724, 0.25, 0.7337], ["Se", "4f", 0.2118, 0.5299, 0.3738], ["Se", "4f", 0.3137, 0.026, 0.6549], ["Cl", "2e", 0.2106, 0.25, 0.3721], ["Cl", "2e", 0.5545, 0.25, 0.6828], ["Cl", "2e", 0.6747, 0.25, 0.3525], ["Cl", "4f", 0.1072, 0.6172, 0.9603], ["Cl", "4f", 0.3522, 0.117, 0.0992]], "relaxed_in": "r²SCAN+D3", "starting_structure": "a measured one from the Crystallography Open Database", "before_relaxation": {"space_group": "P2_1/m", "cell": {"a": 7.599, "b": 12.675, "c": 8.051, "beta": 106.27}, "sites": [["Nb", "2e", 0.0939, 0.25, 0.0223], ["Nb", "4f", 0.4767, 0.11, 0.4392], ["Se", "2e", 0.0697, 0.25, 0.7369], ["Se", "4f", 0.213, 0.5303, 0.3756], ["Se", "4f", 0.315, 0.0265, 0.657], ["Cl", "2e", 0.2108, 0.25, 0.375], ["Cl", "2e", 0.5545, 0.25, 0.6819], ["Cl", "2e", 0.6762, 0.25, 0.3532], ["Cl", "4f", 0.1094, 0.6164, 0.9596], ["Cl", "4f", 0.354, 0.1182, 0.0983]]}}, "values": {"volume_Å3_per_atom": 24.98, "density_g_per_cm3": 4.08, "formation_energy_eV_per_atom": -1.22, "band_gap_eV": 1.27, "least_direct_gap_eV": 1.31, "magnetic_order": "none"}, "measured": ["Measured at an unlisted temperature: a = 7.599 Å, b = 12.675 Å, c = 8.051 Å and β = 106.27° (Rijnsdorp and Jellinek, Journal of Solid State Chemistry 28, 149, 1979; COD 1525157). The relaxed volume is 0.7% larger. In the measured cell, the relaxed fractional coordinates put every atom within 0.04 Å of its measured place."], "notes_on_the_results": {"notes": ["Relaxed Nb₃Se₅Cl₇: space group P2_1/m, 30 atoms in the primitive cell, 24.98 Å³ per atom, 4.08 g/cm³", "Neighbours: Nb1 has 1 Se at 2.27 Å and 5 Cl (2 at 2.33, 2 at 2.52 and 1 at 2.74 Å) [NbSeCl₅ octahedron, uneven bonds, angles 75 to 103°]. Nb2 has 4 Cl at 2.56 to 2.65 Å, 4 Se (1 at 2.61, 2 at 2.62 and 1 at 2.63 Å) and 1 Nb at 2.93 Å. Se1 has 1 Nb at 2.27 Å. Se2 and Se3 have 1 Se at 2.30 Å and 2 Nb at 2.61 to 2.63 Å. Cl1 has 3 Nb (2 at 2.63 and 1 at 2.74 Å). Cl2, Cl3 and Cl5 have 2 Nb at 2.52 to 2.65 Å (87 to 108° apart). Cl4 has 1 Nb at 2.33 Å.", "The strongest bonds, judged by their lengths, form chains, and the shortest contact between those is Se–Cl at 3.39 Å.", "Formation energy: −1.220 eV per atom, from bcc Nb (space group Im-3m), trigonal Se (space group P3_121) and Cl₂ molecules.", "Magnetism: no moments survive from a start with parallel spins.", "Band gap (r²SCAN+D3): 1.27 eV, indirect, from the zone-boundary point k = (0.5, 0, 0) to the zone-boundary point k = (0, 0, 0.5). The least direct gap is 1.31 eV, at the zone-boundary point k = (0.5, 0, 0). Here k is in the reciprocal axes of the conventional cell."]}, "run_times": {"this_calculation": ["r²SCAN+D3 single point (30 atoms, 12 k-points, spin-polarised): 9 s on 16 vCPUs (AMD EPYC).", "r²SCAN+D3 relaxation, 2 runs (30 atoms): 15 s (63 k-points, 2 steps) and 65 s (12 k-points, 11 steps) on 16 vCPUs.", "r²SCAN+D3 single point with band energies, 3 runs (30 atoms, 12 k-points): from 13 s (bands at 34 k-points) to 22 s (bands at 70 k-points) on 16 vCPUs (AMD EPYC), summing to 55 s.", "s-dftd3, D3 dispersion energies at several volumes (30 atoms): 2 s on 4 vCPUs (Intel Xeon).", "Together these used 39 vCPU-minutes."]}}